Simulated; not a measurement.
{"formula": "Cu4Au5Al", "space_group": "P4/mmm", "property": "electric field gradients and quadrupole couplings", "method": {"name": "r²SCAN", "program": "dft", "known_error": "These runs use's own PAW data, which differ from the ground state's."}, "notes": ["The gradients are for atoms at rest. Vzz is the tensor's principal value of largest size. A coupling is the size of eQVzz/h, for the isotope's tabulated quadrupole moment Q (Stone, IAEA, INDC(NDS)-0833, 2021). A site's number counts its element's sites in the structure's order.", "Spin–orbit coupling is left out, which can move the gradients at and beside Au. In our tests it moved some heavy elements' by next to nothing, and Bi's in Bi₂Se₃ by over half."], "caution": "Some of these results are doubtful; see the notes after them.", "structure": {"cell": {"a": 3.181, "c": 14.599}, "sites": [["Cu", "2g", 0, 0, 0.0986], ["Cu", "2g", 0, 0, 0.2954], ["Au", "1c", 0.5, 0.5, 0], ["Au", "2h", 0.5, 0.5, 0.1974], ["Au", "2h", 0.5, 0.5, 0.3982], ["Al", "1b", 0, 0, 0.5]], "relaxed_in": "r²SCAN", "starting_structure": "a calculated one from the Alexandria database"}, "values": {"sites": {"Cu1": {"Vzz_1e21_V_per_m2": 0.14, "asymmetry": 0.0, "isotope": "63Cu", "quadrupole_coupling_size_MHz": 0.768, "highest_NQR_line_MHz": 0.384}, "Cu2": {"Vzz_1e21_V_per_m2": 0.64, "asymmetry": 0.0, "isotope": "63Cu", "quadrupole_coupling_size_MHz": 3.4, "highest_NQR_line_MHz": 1.7}, "Au1": {"Vzz_1e21_V_per_m2": -6.23, "asymmetry": 0.0, "Vzz_axis": "along c (towards a neighbouring Au)", "isotope": "197Au", "quadrupole_coupling_size_MHz": 82.4, "highest_NQR_line_MHz": 41.2}, "Au2": {"Vzz_1e21_V_per_m2": -5.14, "asymmetry": 0.0, "Vzz_axis": "along c (towards a neighbouring Au)", "isotope": "197Au", "quadrupole_coupling_size_MHz": 68.0, "highest_NQR_line_MHz": 34.0}, "Au3": {"Vzz_1e21_V_per_m2": -7.4, "asymmetry": 0.0, "Vzz_axis": "along c (towards a neighbouring Au)", "isotope": "197Au", "quadrupole_coupling_size_MHz": 97.9, "highest_NQR_line_MHz": 49.0}, "Al": {"Vzz_1e21_V_per_m2": -0.56, "asymmetry": 0.0, "isotope": "27Al", "quadrupole_coupling_size_MHz": 2.0, "highest_NQR_line_MHz": 0.599}}}, "ground_state": {"method": "r²SCAN", "program": "dft", "energy_above_hull_meV_per_atom": 20, "magnetic_order": "none"}, "notes_on_the_results": {"notes": ["By Löwdin's projections in the DFT code, Au1's d orbitals hold 9.77 electrons, and dxy + dx²−y² − (dxz + dyz)/2 − dz² is +0.01, with z along the axis of Vzz; Au2's d orbitals hold 9.77 electrons, and dxy + dx²−y² − (dxz + dyz)/2 − dz² is +0.01, with z along the axis of Vzz; Au3's d orbitals hold 9.66 electrons, and dxy + dx²−y² − (dxz + dyz)/2 − dz² is −0.01, with z along the axis of Vzz. These counts move charge from anions to cations, so they compare only between sites with like neighbours, and to about 0.03 electron. A positive imbalance makes Vzz more positive, but uneven p orbitals, which aren't counted, often outweigh it.", "The gradient at Au1, Au2 and Au3 is less sure than the known error says. Those of linear gold(I) were 11 to 38% too small, and those of square-planar gold(III) up to 1.9 mm/s off, most of all where the measured one is near zero.", "At Cu1, Cu2 and Al, a coarser mesh of k-points may change the gradient by up to a quarter, or by 0.04 × 10²¹ V/m² where it is small."]}, "run_times": {"this_property": ["r²SCAN single point with electric field gradients (10 atoms, 2,592 k-points): 43 s on 4 vCPUs (Intel Xeon).", "r²SCAN single point with electric field gradients on a coarser k-mesh as a check (10 atoms, 1,176 k-points): 38 s on 4 vCPUs (Intel Xeon).", "r²SCAN single point (10 atoms, 576 k-points): 56 s on 4 vCPUs (Intel Xeon).", "Together these used 9.1 vCPU-minutes."]}}